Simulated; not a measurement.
{"series": "Ions by the loss of O from Mo(O)X4, in the gas", "what_changes": "the ligand X", "about": "These values are gathered from the members' own records, and the series may have further members that aren't given here. A pair of members is compared in the methods that have both. The methods disagree on it if two put it in opposite orders, each by more than any stated margin, and it's otherwise too close to tell if one is within that margin. Signs are counted likewise. A percentage is null where the mean size is within the margin. Agreement between methods doesn't show that they're right.", "quantities": [{"quantity": "the threshold at 0 K of dissociative attachment, with the electron on what is lost, in eV", "methods_and_checks": ["A threshold is the least energy that an electron has to bring for the parts at rest, with no barrier or resonance calculated, and a negative one means that the step gives out energy. Single points in PySCF, in a triple-zeta basis with diffuse functions (quadruple zeta for CCSD(T)), on ωB97X-D3(BJ) structures, with a shared spin–orbit shift and, unless the value is vertical, zero-point energy. A member may never have been made. Each ion has the lowest form that any start reached. Other isomers weren't searched for, and may lie lower. Thresholds of attachment aren't checked against measurements."], "members": [{"member": "e⁻ + MoOF4 → MoF4 + O⁻ (X = F)", "note": "ωB97M-V is 0.52 eV from CCSD(T) for this value, so the main value is unsure. CCSD(T) is unsure, since its triples move it by 0.80 eV for this value.", "ωB97M-V": 4.1, "PBE0-D3(BJ)": 4.26, "r²SCAN-D4": 4.82, "B2GP-PLYP-D3(BJ)": 4.75, "CCSD(T)": 4.62}, {"member": "e⁻ + MoOCl4 → MoCl4 + O⁻ (X = Cl)", "note": "ωB97M-V is 0.57 eV from CCSD(T) for this value, so the main value is unsure. CCSD(T) is unsure, since its triples move it by 0.83 eV for this value.", "ωB97M-V": 2.87, "PBE0-D3(BJ)": 3.08, "r²SCAN-D4": 3.49, "B2GP-PLYP-D3(BJ)": 3.69, "CCSD(T)": 3.44}, {"member": "e⁻ + MoOBr4 → MoBr4 + O⁻ (X = Br)", "note": "ωB97M-V is 0.56 eV from CCSD(T) for this value, so the main value is unsure. CCSD(T) is unsure, since its triples move it by 0.79 eV for this value.", "ωB97M-V": 2.77, "PBE0-D3(BJ)": 3.0, "r²SCAN-D4": 3.38, "B2GP-PLYP-D3(BJ)": 3.62, "CCSD(T)": 3.33}], "agreement": {"margin": 0.05, "all methods": {"on_each_member's_sign": {"agree": 3, "disagree": 0}, "on_each_pair's_order": {"agree": 3, "disagree": 0}}, "PBE0-D3(BJ) against ωB97M-V": {"on_each_member's_sign": {"agree": 3, "disagree": 0}, "on_each_pair's_order": {"agree": 3, "disagree": 0}, "mean_difference": 0.2, "mean_absolute_difference_as_percent_of_the_mean_size": 6.2, "mean_absolute_difference_in_changes_between_members_as_percent_of_their_mean_size": 5.3}, "r²SCAN-D4 against ωB97M-V": {"on_each_member's_sign": {"agree": 3, "disagree": 0}, "on_each_pair's_order": {"agree": 3, "disagree": 0}, "mean_difference": 0.65, "mean_absolute_difference_as_percent_of_the_mean_size": 20.0, "mean_absolute_difference_in_changes_between_members_as_percent_of_their_mean_size": 8.3}, "B2GP-PLYP-D3(BJ) against ωB97M-V": {"on_each_member's_sign": {"agree": 3, "disagree": 0}, "on_each_pair's_order": {"agree": 3, "disagree": 0}, "mean_difference": 0.773, "mean_absolute_difference_as_percent_of_the_mean_size": 23.8, "mean_absolute_difference_in_changes_between_members_as_percent_of_their_mean_size": 15.0}, "CCSD(T) against ωB97M-V": {"on_each_member's_sign": {"agree": 3, "disagree": 0}, "on_each_pair's_order": {"agree": 3, "disagree": 0}, "mean_difference": 0.55, "mean_absolute_difference_as_percent_of_the_mean_size": 16.9, "mean_absolute_difference_in_changes_between_members_as_percent_of_their_mean_size": 3.8}}}, {"quantity": "the threshold at 0 K of dissociative ionisation, in eV", "methods_and_checks": ["A threshold is the least energy that an electron has to bring for the parts at rest, with no barrier or resonance calculated, and a negative one means that the step gives out energy. Single points in PySCF, in a triple-zeta basis with diffuse functions (quadruple zeta for CCSD(T)), on ωB97X-D3(BJ) structures, with a shared spin–orbit shift and, unless the value is vertical, zero-point energy. A member may never have been made. Each ion has the lowest form that any start reached. Other isomers weren't searched for, and may lie lower. The check that follows covers only the members that are marked as within it. On 16 measured thresholds of dissociative ionisation (of halomethanes, three hydrides and three carbonyls), ωB97M-V is off by a mean of 0.25 eV (2.1%), which passes the limit of 3% that was set beforehand, as do its trends."], "members": [{"member": "e⁻ + MoOF4 → MoF4⁺ + O + 2 e⁻ (X = F)", "note": "ωB97M-V is 0.41 eV from CCSD(T) for this value, so the main value is unsure.", "ωB97M-V": 15.13, "PBE0-D3(BJ)": 15.11, "r²SCAN-D4": 15.5, "B2GP-PLYP-D3(BJ)": 15.59, "CCSD(T)": 15.54}, {"member": "e⁻ + MoOCl4 → MoCl4⁺ + O + 2 e⁻ (X = Cl)", "ωB97M-V": 13.31, "PBE0-D3(BJ)": 13.25, "r²SCAN-D4": 13.59, "B2GP-PLYP-D3(BJ)": 13.68, "CCSD(T)": 13.63}, {"member": "e⁻ + MoOBr4 → MoBr4⁺ + O + 2 e⁻ (X = Br)", "ωB97M-V": 12.87, "PBE0-D3(BJ)": 12.78, "r²SCAN-D4": 13.1, "B2GP-PLYP-D3(BJ)": 13.09, "CCSD(T)": 13.11}], "agreement": {"margin": 0.05, "all methods": {"on_each_member's_sign": {"agree": 3, "disagree": 0}, "on_each_pair's_order": {"agree": 3, "disagree": 0}}, "PBE0-D3(BJ) against ωB97M-V": {"on_each_member's_sign": {"agree": 3, "disagree": 0}, "on_each_pair's_order": {"agree": 3, "disagree": 0}, "mean_difference": -0.0567, "mean_absolute_difference_as_percent_of_the_mean_size": 0.4, "mean_absolute_difference_in_changes_between_members_as_percent_of_their_mean_size": 3.1}, "r²SCAN-D4 against ωB97M-V": {"on_each_member's_sign": {"agree": 3, "disagree": 0}, "on_each_pair's_order": {"agree": 3, "disagree": 0}, "mean_difference": 0.293, "mean_absolute_difference_as_percent_of_the_mean_size": 2.1, "mean_absolute_difference_in_changes_between_members_as_percent_of_their_mean_size": 6.2}, "B2GP-PLYP-D3(BJ) against ωB97M-V": {"on_each_member's_sign": {"agree": 3, "disagree": 0}, "on_each_pair's_order": {"agree": 3, "disagree": 0}, "mean_difference": 0.35, "mean_absolute_difference_as_percent_of_the_mean_size": 2.5, "mean_absolute_difference_in_changes_between_members_as_percent_of_their_mean_size": 10.6}, "CCSD(T) against ωB97M-V": {"on_each_member's_sign": {"agree": 3, "disagree": 0}, "on_each_pair's_order": {"agree": 3, "disagree": 0}, "mean_difference": 0.323, "mean_absolute_difference_as_percent_of_the_mean_size": 2.3, "mean_absolute_difference_in_changes_between_members_as_percent_of_their_mean_size": 7.5}}}, {"quantity": "the threshold at 0 K of dissociative attachment, with the electron on what remains, in eV", "methods_and_checks": ["A threshold is the least energy that an electron has to bring for the parts at rest, with no barrier or resonance calculated, and a negative one means that the step gives out energy. Single points in PySCF, in a triple-zeta basis with diffuse functions (quadruple zeta for CCSD(T)), on ωB97X-D3(BJ) structures, with a shared spin–orbit shift and, unless the value is vertical, zero-point energy. A member may never have been made. Each ion has the lowest form that any start reached. Other isomers weren't searched for, and may lie lower. Thresholds of attachment aren't checked against measurements."], "members": [{"member": "e⁻ + MoOF4 → MoF4⁻ + O (X = F)", "note": "CCSD(T) is unsure, since its triples move it by 1.12 eV for this value.", "ωB97M-V": 3.12, "PBE0-D3(BJ)": 3.31, "r²SCAN-D4": 4.08, "B2GP-PLYP-D3(BJ)": 3.73, "CCSD(T)": 3.47}, {"member": "e⁻ + MoOCl4 → MoCl4⁻ + O (X = Cl)", "note": "ωB97M-V is 0.59 eV from CCSD(T) for this value, so the main value is unsure. CCSD(T) is unsure, since its triples move it by 1.27 eV for this value.", "ωB97M-V": 1.41, "PBE0-D3(BJ)": 1.75, "r²SCAN-D4": 2.47, "B2GP-PLYP-D3(BJ)": 2.4, "CCSD(T)": 2.0}, {"member": "e⁻ + MoOBr4 → MoBr4⁻ + O (X = Br)", "note": "ωB97M-V is 0.63 eV from CCSD(T) for this value, so the main value is unsure. CCSD(T) is unsure, since its triples move it by 1.29 eV for this value.", "ωB97M-V": 1.18, "PBE0-D3(BJ)": 1.57, "r²SCAN-D4": 2.25, "B2GP-PLYP-D3(BJ)": 2.32, "CCSD(T)": 1.81}], "agreement": {"margin": 0.05, "all methods": {"on_each_member's_sign": {"agree": 3, "disagree": 0}, "on_each_pair's_order": {"agree": 3, "disagree": 0}}, "PBE0-D3(BJ) against ωB97M-V": {"on_each_member's_sign": {"agree": 3, "disagree": 0}, "on_each_pair's_order": {"agree": 3, "disagree": 0}, "mean_difference": 0.307, "mean_absolute_difference_as_percent_of_the_mean_size": 16.1, "mean_absolute_difference_in_changes_between_members_as_percent_of_their_mean_size": 10.3}, "r²SCAN-D4 against ωB97M-V": {"on_each_member's_sign": {"agree": 3, "disagree": 0}, "on_each_pair's_order": {"agree": 3, "disagree": 0}, "mean_difference": 1.03, "mean_absolute_difference_as_percent_of_the_mean_size": 54.1, "mean_absolute_difference_in_changes_between_members_as_percent_of_their_mean_size": 5.7}, "B2GP-PLYP-D3(BJ) against ωB97M-V": {"on_each_member's_sign": {"agree": 3, "disagree": 0}, "on_each_pair's_order": {"agree": 3, "disagree": 0}, "mean_difference": 0.913, "mean_absolute_difference_as_percent_of_the_mean_size": 48.0, "mean_absolute_difference_in_changes_between_members_as_percent_of_their_mean_size": 27.3}, "CCSD(T) against ωB97M-V": {"on_each_member's_sign": {"agree": 3, "disagree": 0}, "on_each_pair's_order": {"agree": 3, "disagree": 0}, "mean_difference": 0.523, "mean_absolute_difference_as_percent_of_the_mean_size": 27.5, "mean_absolute_difference_in_changes_between_members_as_percent_of_their_mean_size": 14.4}}}]}